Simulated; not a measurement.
{"formula": "PaZrBr5", "space_group": "P2_1/m", "property": "plasma frequency and Fermi velocity", "method": {"name": "r²SCAN+rVV10", "program": "The DFT code and BoltzTraP2 26.3.1", "known_error": "In our tests on 28 metals, its plasma frequencies missed the measured ones by 13% in the median and were mostly too high, most of all in the magnets Fe and FeSn, at 1.7 and 2.6 times the measured."}, "notes": ["BoltzTraP2 interpolated the bands from 390 irreducible k-points. The sums over the Fermi surface are at 300 K, without spin–orbit coupling. The plasma frequency is Drude's, unscreened. All electrons are taken to have one mean free path λ, which isn't calculated. Correlations that make electrons heavier are left out.", "In reality an actinide's 5f bands are much changed by spin–orbit coupling and by correlation, which are left out, so these figures are only a rough guide wherever those bands reach the Fermi level.", "These are the figures of the magnetic order that is given, and can change much with that order.", "The remaining notes are on the crystal's structure and ground state.", "Few compounds of Pa have been made, so a missing competing phase is likelier than usual.", "A partly filled 5f shell has several states in r²SCAN, and a calculation can end in one that is up to 0.1 eV per atom above the lowest, with another gap and another ranking of the magnetic orders. In our tests, r²SCAN's volumes for metals with moments on uranium, plutonium or americium ran from 6% too small to 15% too large.", "The ground state's moments on protactinium are the spins alone, without the orbital moments that spin–orbit coupling brings. The real moments on protactinium, and their order, may be quite different, and in many such metals they vanish.", "DFT can miss strong correlation in the 5f bands of protactinium, so the real states at the Fermi level may be quite different.", "Without a U, r²SCAN+rVV10 can turn an insulating oxide or halide with moments into a metal.", "r²SCAN+rVV10 can give a metal moments that are too large, or that the real one lacks, and can choose the wrong order."], "caution": "Some of these results are doubtful; see the notes after them.", "structure": {"cell": {"a": 8.243, "b": 3.595, "c": 13.447, "beta": 88.81}, "sites": [["Pa", "2e", 0.0762, 0.25, 0.1218], ["Zr", "2e", 0.6614, 0.25, 0.6782], ["Br", "2e", 0.2034, 0.25, 0.9147], ["Br", "2e", 0.2602, 0.25, 0.4667], ["Br", "2e", 0.5846, 0.25, 0.3], ["Br", "2e", 0.6419, 0.25, 0.8813], ["Br", "2e", 0.9873, 0.25, 0.705]], "relaxed_in": "r²SCAN+rVV10", "starting_structure": "a calculated one from the Alexandria database"}, "values": {"plasma_frequency_eV": 0.26, "rms_fermi_velocity_1e5_m_per_s": 0.97, "resistivity_times_mean_free_path_1e-16_ohm_m2": 819, "lowest_plasma_frequency_eV": 0.11, "highest_plasma_frequency_eV": 0.4, "resistivity_times_mean_free_path_along_best_axis_1e-16_ohm_m2": 350, "resistivity_times_mean_free_path_along_worst_axis_1e-16_ohm_m2": null, "spin_polarisation_of_current_percent": -24}, "ground_state": {"method": "r²SCAN+rVV10", "program": "dft", "energy_above_hull_meV_per_atom": 89, "magnetic_order": "ferromagnetic", "kind_of_order_is_decided_in_this_method": false}, "notes_on_the_results": {"notes": ["The plasma frequency is 0.40 eV along b, 0.17 at 2° from c and 0.11 at 2° from the normal to the bc plane, with a root mean square of 0.26.", "The resistivity times λ is 350 × 10⁻¹⁶ Ω m² along b, 1800 at 2° from c and 4100 at 2° from the normal to the bc plane, with a harmonic mean of 819. A product of over 999 isn't given as a value, since it is only rough, and the k-mesh's noise can make it far too low.", "The mean plasma frequency is 0.16 eV for the majority spin and 0.20 eV for the minority spin, which add in squares. In these sums the two spins have 0.04 and 0.03 states per eV and atom, with root-mean-square velocities of 0.80 and 1.16 × 10⁵ m/s. With one relaxation time, the current's spin polarisation is 24%, in favour of the minority spin.", "A plasma frequency under 0.2 eV may be mostly the k-mesh's noise.", "In this method it has few carriers, whose number rests on a slight overlap of the bands, so these figures are only rough.", "The remaining notes are on the crystal's structure and ground state.", "The magnetic order is undecided, since the lowest states are too close to rank with confidence.", "Spin–orbit coupling takes the ground state's density of states at the Fermi level from 0.08 to 0.14 per eV per atom."]}, "run_times": {"this_property": ["r²SCAN+rVV10 single point with band energies, 5 runs (14 atoms, 224 k-points, spin-polarised): from 35 s (bands at 60 k-points) to 2.0 min (bands at 320 k-points) on 16 vCPUs (Intel Xeon), summing to 6.5 min.", "BoltzTraP2, band interpolation and Boltzmann transport, 3 runs (14 atoms, 10 bands): from 3 s (60 irreducible k-points) to 3 s (390 irreducible k-points) on 4 vCPUs (AMD EPYC), summing to 9 s.", "Together these used 1.7 vCPU-hours."]}}